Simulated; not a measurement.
{"formula": "Cs2CuCl4", "space_group": "Pnma", "property": "relaxed structure and ground state", "method": {"name": "BEEF-vdW", "program": "VASP 6.6.1", "in_general": "The crystal is relaxed with density functional theory in VASP, a plane-wave PAW code, using BEEF-vdW, a nonlocal van der Waals functional that was trained on molecules, solids and surfaces, with spin. DFT starts from a learned potential's guess (PET-MAD or PET-OMat) where that lies near the starting structure, and from the starting structure too where the guess goes far. A few collinear magnetic orders are tried wherever a moment survives, and the relaxation keeps the starting symmetry unless such an order lowers it. All this is at 0 K, for perfectly ordered crystals, without zero-point energy, spin–orbit coupling or a Hubbard U. VASP gives the energies, forces and stresses, and our own optimiser moves the atoms and the cell, with the stress corrected for the finite cutoff."}, "caution": "Some of these results are doubtful; see the notes after them.", "structure": {"cell": {"a": 10.108, "b": 7.875, "c": 12.733}, "sites": [["Cs", "4c", 0.0099, 0.25, 0.1728], ["Cs", "4c", 0.1329, 0.25, 0.6027], ["Cu", "4c", 0.2278, 0.25, 0.9183], ["Cl", "4c", 0.0054, 0.25, 0.8801], ["Cl", "4c", 0.3441, 0.25, 0.0734], ["Cl", "8d", 0.2137, 0.0111, 0.359]], "relaxed_in": "BEEF-vdW", "starting_structure": "a measured one from the Crystallography Open Database", "before_relaxation": {"space_group": "Pnma", "cell": {"a": 9.76, "b": 7.609, "c": 12.397}, "sites": [["Cs", "4c", 0.0056, 0.25, 0.1748], ["Cs", "4c", 0.134, 0.25, 0.6032], ["Cu", "4c", 0.2305, 0.25, 0.9181], ["Cl", "4c", 0.0054, 0.25, 0.8812], ["Cl", "4c", 0.343, 0.25, 0.0751], ["Cl", "8d", 0.2063, 0.0112, 0.3556]]}}, "values": {"volume_Å3_per_atom": 36.2, "density_g_per_cm3": 3.09, "formation_energy_eV_per_atom": -1.561, "band_gap_eV": 0.49, "least_direct_gap_eV": 0.49, "magnetic_order": "antiferromagnetic", "net_spin_moment_μB_per_formula_unit": 0.0, "largest_atomic_spin_moment_μB": 0.51}, "measured": ["Measured at an unlisted temperature: a = 9.760 Å, b = 7.609 Å and c = 12.397 Å (McGinnety, Journal of the American Chemical Society 94, 8406, 1972; COD 4124510). The relaxed volume is 10.1% larger. In the measured cell, the relaxed fractional coordinates put every atom within 0.09 Å of its measured place."], "notes_on_the_results": {"notes": ["Relaxed Cs₂CuCl₄: space group Pnma, 28 atoms in the primitive cell, 36.20 Å³ per atom, 3.09 g/cm³", "Neighbours: Cs1 has 9 Cl at 3.56 to 4.00 Å and 1 Cu at 3.92 Å. Cs2 has 11 Cl at 3.68 to 4.16 Å and 2 Cu at 4.10 and 4.13 Å. Cu has 4 Cl (2 at 2.27 and 2 at 2.30 Å) [CuCl₄, with angles of 99, 101, 130 and 133°]. Cl1 has 1 Cu at 2.30 Å and 5 Cs at 3.73 to 4.00 Å. Cl2 has 1 Cu at 2.30 Å and 5 Cs at 3.61 to 3.96 Å. Cl3 has 1 Cu at 2.27 Å and 5 Cs at 3.56 to 4.16 Å.", "DFT ends in this structure both from the starting structure and from a learned potential's guess.", "Formation energy: −1.561 eV per atom, from bcc Cs (space group Im-3m), fcc Cu (space group Fm-3m) and Cl₂ molecules.", "Magnetism: undecided, since the lowest states are too close to rank with confidence. One has a net moment of 1.0 μB per formula unit, and the results here are for another, which is antiferromagnetic, with no net moment. Spins are opposed in all of the Cu–Cu pairs at 6.41 Å and in none at 6.63 Å. The spins form alternating (010) layers, 3.9 Å apart. The moments within atomic spheres, whose radii are about 0.4 of each atom's shortest bond and so grow with it, are Cu ±0.51, Cl1 ±0.08, Cl2 ±0.09, Cl3 ±0.09 μB. With these spins parallel, the net moment is 1.00 μB per formula unit, which counts the spin outside the spheres too.", "This is the lowest state found from ten collinear starts. On the structure relaxed from parallel spins, rougher runs with fewer k-points give the states these energies in meV per Cu, by the share of Cu–Cu pairs that are opposed: half at 6.41 Å and all at 6.63 Å, −1.0; half at 6.41 Å and none at 6.63 Å, −0.9; half at 6.41 Å and half at 6.63 Å, −0.7; this order (all at 6.41 Å and none at 6.63 Å), −0.5; parallel, 0. With each relaxed and with the full k-points, this state lies 0.5 meV per Cu below parallel spins. The order that is lowest in the list has no final run to set against this one, so the pattern of the opposed spins is in doubt. The gap depends on the order: in BEEF-vdW and on the same k-points, the other state, with a net moment of 1.0 μB per formula unit, has a gap that is 0.07 eV narrower. In the rougher runs, an opposed order at −0.9 meV per Cu has a gap in BEEF-vdW that is 0.15 eV wider than parallel spins'. The list leaves out further states, from −0.4 up.", "Band gap (BEEF-vdW): 0.49 eV, direct, at Γ."], "on_the_method": {"caveats": ["The order that is lowest in the list has no final run to set against this one, so the pattern of the opposed spins is in doubt."]}}, "run_times": {"this_calculation": ["The learned potential PET-MAD, first guess at the structure, which DFT may not use (28 atoms): 10 s on 4 vCPUs (AMD EPYC).", "VASP, BEEF-vdW single point, 16 runs: from 1.8 min (28 atoms, 12 k-points, light settings) to 18 min (56 atoms, 8 k-points, spin-polarised, light settings) on 32 vCPUs, summing to 2.0 h.", "The learned potential PET-OMat, finite-difference Hessian to precondition DFT's relaxation, 5 runs (28 atoms): 10 to 16 s each on 4 vCPUs, summing to 66 s.", "VASP, BEEF-vdW relaxation, 5 runs (28 atoms, spin-polarised): from 14 min (8 k-points, 5 steps) to 39 min (24 k-points, 6 steps) on 32 vCPUs, summing to 1.9 h.", "VASP, BEEF-vdW single point with band energies (28 atoms, 24 k-points, bands at 74 k-points, spin-polarised): 27 min on 32 vCPUs (Intel Xeon).", "Together these used 139 vCPU-hours."]}}